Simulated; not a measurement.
{"fragment": "AlH3(N(CH3)3)", "formula": "AlC3H12N", "face": "Al₃Ta(110)", "about": "Part of a network of reactions for the thermal atomic layer deposition of Al3Ta on itself. The slab was cut from the crystal at rev-vdW-DF2's lattice (a = 3.846, c = 8.550 Å), and is 8.1 Å thick, with its lowest 57% of atoms held and Al outermost. In rev-vdW-DF2 it had the lowest surface energy of 23 endings of 9 low-index faces that aren't polar, each in its smallest cell, at chemical potentials midway between those of the film's equilibria with its two neighbouring solids. In rev-vdW-DF2's tests of this slab with Cl, CO and an adatom, a finer k-mesh than the energies' moved an energy of adsorption by up to 0.01 eV (0.7%), a wider cell (where the site was the same) by 0.01 eV (0.6%), and more held layers by 0.04 eV (2.3%), where the percentages are of those energies' mean size.", "method": "Plane-wave PAW DFT. rev-vdW-DF2 made the structures and vibrations, from starts that learned potentials proposed, and r²SCAN+rVV10, optB88-vdW and RPBE are single points on those structures. optB88-vdW is close kin to rev-vdW-DF2, so their agreement shows little, and RPBE has no dispersion, so it binds large fragments too weakly. A star marks what is adsorbed. Each fragment is alone in its cell on a clean face, where a film that grows is crowded and rough. Energies are electronic, with no zero-point energy unless they say so. The slab is Al66Ta18, with its lowest 48 atoms held, in a cell of 1.40 nm² by 27.5 Å, with a dipole correction. Its k-mesh is 2×2 shifted for structures and 3×3 for energies, which are extrapolated from a Gaussian smearing of 0.2 eV. Each energy had a search for lower electronic states. rev-vdW-DF2's also tested for a magnet, and the other methods have spin only where it found one. Free molecules and solids were relaxed in rev-vdW-DF2 too, in cells and meshes of their own, and each method has one cutoff for them and the slab. Atoms count as bonded within 1.22 times the sum of their covalent radii plus 0.1 Å, and hollows of different stacking aren't told apart. Wavenumbers are with the slab held still, so by the reduced mass the stretch of a bond to one of its atoms is too low, by up to about half where that atom is much the lighter.", "search": "The learned potential PET-MAD relaxed 112 starts, which were made by bringing the free molecule down onto the face, and as that could put its centre on the slab, 72 more that were docked. It then tried 96 changes to the lowest. Another learned potential relaxed 144 more starts. DFT relaxed 3 of the proposed structures.", "known_errors": ["Against 9 binding energies of H, O and small molecules on Ru, Rh and Ir, derived from measurements, the mean absolute error was 0.33 eV (29% of the mean size) in rev-vdW-DF2, 0.49 (43%) in r²SCAN+rVV10, 0.33 (29%) in optB88-vdW and 0.29 (25%) in RPBE. In rev-vdW-DF2, all of them were too strong. RPBE's error is mostly that of NH₃ and two alkanes, which it binds too weakly or not at all. In rev-vdW-DF2, 7 differences between them of over 0.2 eV (0.61 on average) were 25% off, and 100% had the right sign. So rev-vdW-DF2 missed our pass mark (0.2 eV and 25%, with differences under 50% off and 85% right in sign). Trends between faces are barely tested. No measured case had a halogen, a precursor or a large ligand, or was on Mo or a compound.", "In all 26 whole reactions that were checked against tabulated enthalpies (of metal halides, carbonyls and RuO₄), all four methods put the way from the gaseous precursor to the film too far uphill, by a mean 1.6 to 1.9 eV a molecule (47% to 57% of the mean size). Their spread doesn't show this error, and how it's shared among the steps is unknown.", "A random 75 early fragments were searched again, about three times as hard and from another seed. In rev-vdW-DF2 that found a state over 0.1 eV lower (3% of a mean formation energy) in 6 of them, by at most 0.8 eV. The larger ones among them had had about 50 to 65 starts on PET-MAD, where later ones have 112."], "adsorption_energy_eV": {"reaction": "AlH3(N(CH3)3)(g) → AlH3(N(CH3)3)*", "rev-vdW-DF2": -1.6, "r²SCAN+rVV10": -1.83, "optB88-vdW": -1.53, "RPBE": -0.76, "range": "1.07 eV, 75% of their mean size (0.30 eV without RPBE)", "signs": "agree"}, "formation_energy_eV": {"reaction": "Al(solid) + 3 CH4(g) + NH3(g) → AlH3(N(CH3)3)* + 1.5 H2(g)", "rev-vdW-DF2": 1.01, "r²SCAN+rVV10": 1.1, "optB88-vdW": 0.86, "RPBE": 2.61, "range": "1.75 eV, 125% of their mean size (0.24 eV without RPBE)", "signs": "agree"}, "desorption": {"about": "Whole, by detailed balance with an ideal gas, assuming that every collision sticks with no barrier, on 15 sites a nm². It may react sooner. The adsorbate's atoms vibrate harmonically on a rigid slab, with imaginary modes and those under 50 cm⁻¹ raised to that, which understates the entropy of what is loosely bound.", "°C": [200, 300, 400], "rev-vdW-DF2_zero_point_change_on_adsorbing_eV": 0.02, "free_energy_of_adsorption_at_10_Pa_eV": {"rev-vdW-DF2": [-0.25, 0.03, 0.3], "r²SCAN+rVV10": [-0.48, -0.2, 0.07], "optB88-vdW": [-0.18, 0.1, 0.37], "RPBE": [0.59, 0.87, 1.14]}, "log10_rate_constant_per_s": {"rev-vdW-DF2": [1.3, 4.1, 6.1], "r²SCAN+rVV10": [-1.2, 2.1, 4.4], "optB88-vdW": [2.0, 4.7, 6.6], "RPBE": [10.2, 11.5, 12.4], "range": [11.4, 9.4, 8.0], "range_without_RPBE": [3.2, 2.6, 2.2]}}, "in_rev-vdW-DF2": {"bonded": "Al to 4 Al and 1 Ta; H to 1 Al (×3)", "bonds_to_the_slab_Å": {"Al1–Al(s)": [2.68, 2.81, 2.81, 3.12], "Al1–Ta(s)": [2.71], "H15–Al(s)": [1.85], "H16–Al(s)": [1.79], "H17–Al(s)": [1.7]}, "own_bonds_Å": {"Al1–N6": 2.11, "C2–N6": 1.49, "N6–C7": 1.49, "N6–C11": 1.49, "Al1–H15": 1.75, "Al1–H16": 1.86, "Al1–H17": 2.02}, "bader_charge_e": -0.89, "bader_charges_e": {"Al1": 1.6, "C2": 0.28, "N6": -1.12, "C7": 0.28, "C11": 0.27}, "work_function_eV": {"clean": 4.01, "with_it": 3.02}, "d_band_centre_of_the_bonded_atoms_when_clean_eV": 0.47, "largest_move_of_a_slab_atom_Å": 0.17, "wavenumbers_cm-1": "47 58 75 121 167 182 232 259 268 302 308 348 413 417 499 529 621 664 784 802 893 968 974 1017 1030 1080 1083 1210 1214 1219 1227 1280 1383 1387 1418 1425 1428 1432 1442 1450 1460 1490 2918 2924 2929 2986 2992 3015 3048 3052 3056", "poses_and_their_eV_above_it_on_the_structures_mesh": [["Al to 4 Al and 1 Ta; H to 1 Al (×3)", 0.0], ["Al to 2 Al and 1 Ta; H to 1 Al (×2)", 0.3]], "structure_Å": "Al1 0.00 0.00 1.38; C2 0.67 -1.95 3.58; H3 -0.41 -2.14 3.63; H4 1.11 -2.60 2.80; H5 1.15 -2.17 4.55; N6 0.91 -0.53 3.21; C7 0.29 0.34 4.26; H8 0.74 0.11 5.24; H9 0.47 1.39 4.00; H10 -0.79 0.16 4.29; C11 2.38 -0.29 3.20; H12 2.81 -0.58 4.17; H13 2.58 0.76 3.00; H14 2.83 -0.90 2.40; H15 -1.16 1.25 1.78; H16 -1.19 -1.38 1.74; H17 1.18 1.60 1.72; Ta(s) 0.19 -0.14 -1.31; Al(s) 1.54 -2.28 -0.08; Al(s) -1.27 1.96 0.07; Al(s) -1.21 -2.21 0.15; Al(s) 1.55 1.97 0.11"}, "run_times": ["a search for a fragment's poses with the learned potential PET-MAD (101 atoms): 1,610 s on 16 vCPUs (AMD EPYC).", "relaxations with a learned potential, and not DFT (101 atoms): 28 s on one shared H100.", "rev-vdW-DF2 relaxation of a slab, 4 runs (84 to 101 atoms): 35 to 531 s each on 16 vCPUs (AMD EPYC, Intel Xeon).", "rev-vdW-DF2 single point on a slab, with a search for lower electronic states, 3 runs (84 to 101 atoms): 17 to 236 s each on 16 vCPUs (AMD EPYC).", "r²SCAN+rVV10 single point on a slab, with a search for lower electronic states, 2 runs (84 to 101 atoms): 101 to 130 s each on 16 vCPUs (AMD EPYC).", "optB88-vdW single point on a slab, with a search for lower electronic states, 2 runs (84 to 101 atoms): 38 to 61 s each on 16 vCPUs (AMD EPYC).", "RPBE single point on a slab, with a search for lower electronic states, 2 runs (84 to 101 atoms): 42 to 43 s each on 16 vCPUs (AMD EPYC).", "rev-vdW-DF2 force constants of an adsorbate by finite differences in the DFT code, 3 runs (101 atoms): 531 to 713 s each on 16 vCPUs (AMD EPYC, Intel Xeon)."]}